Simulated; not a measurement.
{"formula": "S4I2O15", "space_group": "P1", "property": "Seebeck coefficient against doping and temperature", "of": {"carriers": "electrons"}, "method": {"name": "Boltzmann equation at a constant relaxation time, on HSE06's bands with spin–orbit coupling, as our own script fitted them to its levels and r²SCAN's", "program": "The DFT code and BoltzTraP2 26.3.1", "known_error": "In our only tests with gaps over 1 eV in r²SCAN, on three oxides and TiCoSb, whose gaps reach 2.2 eV, it fell short of all 14 measured coefficients, typically by a third. Our checks add no k-points between the lines that a note describes, so a value can occasionally be off by several times what they show, above all where many bands cross near an edge, as in a supercell."}, "notes": ["Each mass is that of one parabolic band with as many electrons and the same conductivity or Seebeck coefficient.", "While one sign of carrier conducts, the coefficient depends on how the relaxation time changes with energy, and not on its length. The second set of values has scattering in proportion to the density of states, which in doped crystals missed measurements by more, nearly always falling short, and sometimes had the wrong sign.", "The highest power factor is sought among the dopings of 10¹⁷ to 10²¹ per cm³ that give the coefficient the carriers' own sign, and leave the Fermi level within 0.5 eV of the gap.", "Doping only moves the Fermi level in the static crystal's bands, which is crude at 10²¹ per cm³. Phonon drag and polarons are left out, and whether the crystal can be so doped or so heated isn't calculated.", "The remaining notes are on the crystal's structure and ground state.", "The gap in r²SCAN+rVV10 is typically 20 to 30% too narrow, by our tests."], "caution": "Some of these results are doubtful; see the notes after them.", "values": {"net_doping_per_cm3": [1e+18, 1e+19, 1e+20, 1e+21], "seebeck_coefficient_microvolt_per_K": {"300 K": [-690, -491, -291, -77], "600 K": [-719, -521, -321, -109], "900 K": [-736, -538, -338, -130]}, "seebeck_coefficient_with_scattering_by_density_of_states_microvolt_per_K": {"300 K": [-725, -526, -327, -109], "600 K": [-750, -551, -351, -132], "900 K": [-756, -557, -357, -140]}, "seebeck_coefficient_by_axis_microvolt_per_K": {"best conducting": {"300 K": [-690, -492, -292, -78], "600 K": [-720, -521, -321, -109], "900 K": [-737, -538, -339, -130]}, "second": {"300 K": [null, null, null, null], "600 K": [null, null, null, null], "900 K": [null, null, null, null]}, "third": {"300 K": [null, null, null, null], "600 K": [null, null, null, null], "900 K": [null, null, null, null]}}, "conductivity_over_relaxation_time_1e18_per_ohm_m_s": {"300 K": [0.019, 0.19, 1.9, 19], "600 K": [0.019, 0.19, 1.9, 18], "900 K": [0.018, 0.18, 1.8, 17]}, "conductivity_over_relaxation_time_by_axis_1e18_per_ohm_m_s": {"best conducting": {"300 K": [0.058, 0.58, 5.8, 57], "600 K": [0.056, 0.56, 5.6, 54], "900 K": [0.053, 0.53, 5.3, 50]}, "second": {"300 K": [null, null, null, null], "600 K": [null, null, null, null], "900 K": [null, null, null, null]}, "third": {"300 K": [null, null, null, null], "600 K": [null, null, null, null], "900 K": [null, null, null, null]}}, "fermi_level_above_the_conduction_band_bottom_eV": {"300 K": [-0.16, -0.1, -0.03, 0.06], "600 K": [-0.34, -0.22, -0.1, 0.06], "900 K": [-0.54, -0.36, -0.18, 0.05]}, "conductivity_mass_in_electron_masses": {"300 K": [1.5, 1.5, 1.5, 1.5], "600 K": [1.5, 1.5, 1.5, 1.6], "900 K": [1.6, 1.6, 1.6, 1.7]}, "seebeck_mass_in_electron_masses": {"300 K": [4.6, 4.6, 4.4, 2.7], "600 K": [2.9, 2.9, 2.8, 2.0], "900 K": [2.2, 2.2, 2.1, 1.7]}, "highest_power_factor_over_relaxation_time_1e10_W_per_m_K2_s": {"300 K": 22, "600 K": 29, "900 K": 33}, "doping_at_that_power_factor_per_cm3": {"300 K": 3e+20, "600 K": 4e+20, "900 K": 5e+20}, "seebeck_coefficient_at_that_power_factor_microvolt_per_K": {"300 K": -184, "600 K": -190, "900 K": -191}, "gap_of_these_bands_eV": 3.74}, "structure": {"cell": {"a": 5.309, "b": 6.693, "c": 8.983, "alpha": 96.04, "beta": 94.38, "gamma": 109.51}, "sites": [["S", "1a", 0, 0, 0], ["S", "1a", 0.162, 0.5359, 0.6264], ["S", "1a", 0.5729, 0.0429, 0.402], ["S", "1a", 0.815, 0.558, 0.046], ["I", "1a", 0.2999, 0.0287, 0.7165], ["I", "1a", 0.4944, 0.5532, 0.3293], ["O", "1a", 0.0551, 0.0684, 0.1579], ["O", "1a", 0.0734, 0.5507, 0.0235], ["O", "1a", 0.1487, 0.5391, 0.4578], ["O", "1a", 0.2467, 0.9646, 0.9402], ["O", "1a", 0.2985, 0.3954, 0.6731], ["O", "1a", 0.3236, 0.0275, 0.4791], ["O", "1a", 0.3864, 0.7648, 0.696], ["O", "1a", 0.4686, 0.8293, 0.2814], ["O", "1a", 0.5711, 0.3879, -0.0082], ["O", "1a", 0.6168, 0.2099, 0.3071], ["O", "1a", 0.7731, 0.7573, 0.9732], ["O", "1a", 0.7922, 0.0402, 0.5029], ["O", "1a", 0.8282, 0.6293, 0.2189], ["O", "1a", 0.8826, 0.1057, 0.9005], ["O", "1a", 0.9072, 0.5212, 0.674]], "relaxed_in": "r²SCAN+rVV10", "starting_structure": "a calculated one from the Materials Project"}, "ground_state": {"method": "r²SCAN+rVV10", "program": "dft", "energy_above_hull_meV_per_atom": 0, "magnetic_order": "none"}, "notes_on_the_results": {"notes": ["The bands are r²SCAN's, corrected by a fit to HSE06's own levels at 40 k-points. Near the edges the fit misses a point that is left out of it by about 2 meV, on average.", "The bands have a gap of 3.74 eV.", "Within 0.3 eV of their bottom, the conduction bands have minima at the zone-boundary point k = (−0.5, 0.5, 0.5) (one valley). Here k is in the reciprocal axes of the conventional cell. Valleys with a barrier of under 15 meV between them count as one. Where two bands cross, the interpolation can make the crossing look like a valley.", "The sums count the calculated bands' states within 1.2 eV of the band edges, with BoltzTraP2's limit on the Fermi function's argument (fd._FD_XMAX) set to 60. For the second set, our script finds the mean squared velocity at each energy in bins of 0.005 meV, on up to eight randomly shifted k-meshes.", "BoltzTraP2 interpolated the bands from 2,011 k-points that symmetry leaves distinct, and misses further points near the edges by about 1 meV. The crystal's lattice planes lie up to 8.9 Å apart, so each k-point near a band edge was put on a line of 16 across the zone, at right angles to those planes. As a check, the sums were repeated with lines of half as many, and with a Fourier series that is smoother from one line to the next, each time with other random shifts. That changes the given tables of Seebeck coefficients and conductivities by 5% or less, with a coefficient's size taken as at least 86 μV/K and at most 500. The values along an axis are null wherever it conducts under 2% as well as the best, since the fit's errors of a few meV can exceed the bands' own dispersion along it.", "The values without an axis are for grains of all orientations side by side. In so low a symmetry the axes are the conductivity's principal ones, which are found anew at each doping and temperature. It can conduct under 5% as well along the second and along the third as it does at best, so the coefficient there is of little use."]}, "run_times": {"this_property": ["r²SCAN single point (21 atoms, 40 k-points): 27 s on 4 vCPUs (AMD EPYC).", "r²SCAN single point (21 atoms, 140 k-points): 22 s on 16 vCPUs (AMD EPYC).", "r²SCAN single point with band energies, 2 runs (21 atoms, 40 k-points): 13 s (bands at 29 k-points) and 17 s (bands at 102 k-points) on 16 vCPUs (AMD EPYC).", "r²SCAN+SOC single point with band energies, 9 runs (21 atoms, 40 k-points): from 43 s (bands at 71 k-points) to 1.9 min (bands at 88 k-points) on 16 vCPUs, summing to 11 min.", "Gaussian-process model of a hybrid's correction to the bands, 3 runs: 5 to 6 s each on 4 vCPUs (AMD EPYC), summing to 16 s.", "HSE06+SOC single point with band energies, 3 runs (21 atoms, 18 k-points, light settings): from 80 s (bands at 12 k-points) to 3.1 min (bands at 9 k-points) on 32 vCPUs, summing to 7.1 min.", "r²SCAN+SOC single point with band energies, 15 runs (21 atoms, 40 k-points): from 79 s (bands at 98 k-points) to 7.1 min (bands at 99 k-points) on 16 vCPUs (Intel Xeon), summing to 42 min.", "BoltzTraP2, band interpolation and Boltzmann transport, 3 runs (21 atoms, 20 bands): from 44 s (1,007 irreducible k-points) to 59 s (2,011 irreducible k-points) on 4 vCPUs (AMD EPYC), summing to 2.5 min.", "BoltzTraP2, band interpolation and search for valleys (21 atoms, 20 bands, 539 irreducible k-points): 10 s on 4 vCPUs (AMD EPYC).", "Together these used 18 vCPU-hours."]}}